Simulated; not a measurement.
{"material": "CuZn(110) on ZnWO₄(010) (wolframite structure)", "family": "metal films on oxides and halides", "design": {"metal": "CuZn(110)", "substrate": "ZnWO4(010)"}, "interface": "CuZn(110) on ZnWO₄(010) (wolframite structure)", "metal_structure": "caesium chloride", "model": "A clean film on a clean face, at 0 K. It is strained to a common cell with at least six of its atoms to a layer, and never to a smaller one or a multiple of that, even where the two lattices match, so it usually meets the face at many different sites. The work of adhesion is the work to part them, or twice the metal's surface energy if that is less. The contact angle follows from it by the Young–Dupré equation.", "method": "r²SCAN+rVV10 with PAW at 450 eV, in the DFT code. The learned potential PET-MAD searched for the face's reconstruction and the film's placing, and DFT relaxed the lowest that it found, with the ceramic's lower half held and the film's outer layers rigid. There is no dipole correction. Each material's crystal and surface energy, and an insulator's band edges, were calculated once beforehand, and aren't among this design's timed runs.", "check_against_measurements": {"summary": "The work of adhesion was compared with published wetting, mostly read at second hand (Harding 1970, Ogino 1973, Li 1992, Gladkikh 2015, and others). Nearly all is of liquid drops, whose works were divided by 0.78, the median ratio of the liquids' measured tensions to the calculated surface energies. On 46 pairs, changes were 0.73 J/m² off, against 0.84 for predicting none, but changes of substrate alone were no better than predicting none, and Fe, Co and Ni on silica came out about 1 J/m² too low. So the least change is supported only for a change of metal. A single contact angle, fitted to all pairs, does better, at 0.60. Pairs that reacted in the laboratory were left out, though some are allowed here, such as Ti on MgO. The angle was not scored, and the height and the barrier are unchecked. Three pairs that were found later, on Y₂O₃ and BaTiO₃, were missed by 0.4 to 0.6 J/m², and leave those figures nearly as they are. Only 16 of the listed crystals were compared, so the rest are unchecked, as are films of Sb, Bi and compounds.", "properties": {"work of adhesion": {"bar": "missed, with an error in a change of 0.73 J/m² where at most 0.45 was allowed, and 73% of signs right where 80% were needed", "least_change_taken_as_resolved": "0.8 J/m²"}}, "failed": {"a work of adhesion's change between two substrates": "an error in a change of 0.68 J/m², against a bar of 0.45 and 0.60 for predicting no change"}}, "warnings": ["A barrier below about 1 eV may be no barrier at all, since r²SCAN's Fermi level stops near its own conduction edge, which lies up to 0.8 eV below HSE06's.", "There is no Hubbard U, and no spin unless the metal is a magnet, so electrons that pass to the oxide's cations are poorly described.", "The film is perfectly ordered, and none of its elements is let gather at a face. Its contact angle is only formal."], "work_of_adhesion_J_per_m2": 0.71, "work_to_part_J_per_m2": 0.71, "work_to_part_before_sides_relax_J_per_m2": 1.13, "work_to_part_by_PET_MAD_J_per_m2": 0.41, "given_back_as_sides_relax_J_per_m2": {"film": 0.07, "ceramic": 0.35}, "contact_angle_degrees": 124, "metal_surface_energy_J_per_m2": 1.61, "ceramic_surface_energy_mean_of_both_faces_J_per_m2": 0.68, "first_layer_above_highest_ceramic_atom_angstrom": 2.21, "first_layer_to_nearest_ceramic_atom": {"Cu–O": {"least_angstrom": 2.19, "mean_angstrom": 2.8, "film_atoms": 6, "film_atoms_near_the_least": 2, "near_means_within_angstrom": 0.35}, "Cu–Zn": {"least_angstrom": 2.75, "mean_angstrom": 3.03, "film_atoms": 6, "film_atoms_near_the_least": 4, "near_means_within_angstrom": 0.35}, "Cu–W": {"least_angstrom": 3.61, "mean_angstrom": 3.98, "film_atoms": 6, "film_atoms_near_the_least": 4, "near_means_within_angstrom": 0.35}, "Zn–O": {"least_angstrom": 2.1, "mean_angstrom": 2.51, "film_atoms": 6, "film_atoms_near_the_least": 4, "near_means_within_angstrom": 0.35}, "Zn–Zn": {"least_angstrom": 2.83, "mean_angstrom": 3.07, "film_atoms": 6, "film_atoms_near_the_least": 4, "near_means_within_angstrom": 0.35}, "Zn–W": {"least_angstrom": 3.45, "mean_angstrom": 3.72, "film_atoms": 6, "film_atoms_near_the_least": 4, "near_means_within_angstrom": 0.35}}, "in_the_top_angstrom_of_a_cell_of_the_bare_face": "2 O and 1 Zn", "area_angstrom2": 68.5, "film_principal_strains": [-0.017, -0.028], "angle_as_laid_between_film_shortest_in_plane_bond_and_face_shortest_repeat_degrees": 19.4, "k_mesh": [5, 2, 1], "electron_barrier_with_HSE06_edges_eV": 0.77, "ceramic_HSE06_gap_on_its_mesh_eV": 4.42, "barrier_range_over_the_middle_atoms_eV": 0.16, "barrier_definition": "The bulk's HSE06 conduction edge, lined up on the electrostatic potential at the slab's middle atoms, less the slab's r²SCAN+rVV10 Fermi level. The range is the span of those atoms' line-ups. That span is between single sites of a thin, relaxed slab, and isn't the mean's error. In 173 test designs the innermost atoms alone moved the mean by at most about 0.25 eV.", "bulk_HSE06_and_r2SCAN_edges_seconds_on_16_CPUs": 89, "crystals": ["ZnWO₄ is indexed in P2/c, with a = 4.657 Å, b = 5.696 Å, c = 4.901 Å, β = 90.5°, as DFT relaxed it. It started from the Crystallography Open Database's entry 1520641, which PET-MAD relaxed first.", "CuZn is indexed in Pm-3m, with a = 2.906 Å, as DFT relaxed it. It started from the Crystallography Open Database's entry 9008814, which PET-MAD relaxed first."], "structure_relaxed_by_PET_MAD": {"cell_angstrom": [[-4.901, 0.0, 0.0], [0.114, -13.971, 0.0], [0.0, 0.0, 29.585]], "elements": ["O", "O", "O", "O", "O", "O", "Zn", "Zn", "Zn", "W", "W", "W", "O", "O", "O", "O", "O", "O", "O", "O", "O", "O", "O", "O", "W", "W", "W", "Zn", "Zn", "Zn", "O", "O", "O", "O", "O", "O", "O", "O", "O", "O", "O", "O", "Zn", "Zn", "Zn", "W", "W", "W", "O", "O", "O", "O", "O", "O", "O", "O", "O", "O", "O", "O", "W", "W", "W", "Zn", "Zn", "Zn", "O", "O", "O", "O", "O", "O", "Zn", "Zn", "Zn", "Zn", "Zn", "Zn", "Cu", "Cu", "Cu", "Cu", "Cu", "Cu", "Zn", "Zn", "Zn", "Zn", "Zn", "Zn", "Cu", "Cu", "Cu", "Cu", "Cu", "Cu", "Zn", "Zn", "Zn", "Zn", "Zn", "Zn", "Cu", "Cu", "Cu", "Cu", "Cu", "Cu", "Zn", "Zn", "Zn", "Zn", "Zn", "Zn", "Cu", "Cu", "Cu", "Cu", "Cu", "Cu"], "positions_angstrom": [[-2.04, -8.113, 5.503], [-2.078, -3.456, 5.503], [-2.002, -12.769, 5.503], [-0.279, -5.847, 5.5], [-0.317, -1.19, 5.5], [-0.241, -10.504, 5.5], [-3.591, -9.308, 6.032], [-3.629, -4.651, 6.032], [-3.553, -13.964, 6.032], [-1.161, -6.977, 6.558], [-1.199, -2.32, 6.558], [-1.123, -11.633, 6.558], [-4.554, -8.014, 7.081], [-4.592, -3.357, 7.081], [-4.516, -12.67, 7.081], [-2.671, -5.949, 7.081], [-2.709, -1.292, 7.081], [-2.633, -10.606, 7.081], [-0.248, -5.97, 8.253], [-0.286, -1.313, 8.253], [-0.21, -10.627, 8.253], [-2.083, -7.998, 8.256], [-2.121, -3.341, 8.256], [-2.045, -12.655, 8.256], [-3.616, -6.988, 8.725], [-3.654, -2.331, 8.725], [-3.578, -11.645, 8.725], [-1.186, -4.659, 9.477], [-1.225, -0.002, 9.477], [-1.148, -9.316, 9.477], [-2.878, -5.79, 9.826], [-2.916, -1.134, 9.826], [-2.84, -10.447, 9.826], [-4.36, -8.18, 9.826], [-4.398, -3.523, 9.826], [-4.322, -12.837, 9.826], [-1.928, -8.176, 11.258], [-1.944, -3.518, 11.265], [-1.846, -12.852, 11.249], [-0.454, -5.78, 11.25], [-0.469, -1.145, 11.266], [-0.372, -10.456, 11.258], [-3.599, -9.317, 11.479], [-3.649, -4.638, 11.48], [-3.662, -0.029, 11.481], [-1.221, -6.951, 12.342], [-1.206, -2.333, 12.37], [-1.078, -11.682, 12.341], [-4.57, -8.004, 12.786], [-4.557, -3.347, 12.806], [-4.417, -12.658, 12.779], [-2.785, -5.976, 12.781], [-2.759, -1.318, 12.807], [-2.632, -10.63, 12.787], [-0.366, -5.975, 14.033], [-0.294, -1.279, 14.04], [-0.17, -10.616, 14.021], [-2.131, -8.022, 14.02], [-2.12, -3.389, 14.04], [-1.936, -12.664, 14.029], [-3.705, -7.031, 14.377], [-3.656, -2.331, 14.417], [-3.495, -11.602, 14.375], [-1.286, -4.708, 15.322], [-1.125, 0.044, 15.314], [-1.15, -9.317, 15.143], [-3.001, -5.847, 15.547], [-2.831, -1.224, 15.575], [-2.739, -10.472, 15.566], [-4.459, -8.167, 15.564], [-4.48, -3.441, 15.572], [-4.202, -12.789, 15.543], [-3.719, -12.796, 17.586], [-5.294, -10.496, 17.901], [-7.113, -15.157, 17.583], [-3.351, -19.819, 17.593], [-4.853, -17.457, 17.584], [-6.682, -22.114, 17.9], [-6.172, -12.884, 17.938], [-2.816, -10.467, 17.72], [-4.711, -15.019, 18.016], [-5.8, -19.728, 17.94], [-2.352, -17.595, 18.008], [-4.258, -22.149, 17.724], [-5.315, -13.956, 20.07], [-6.889, -11.613, 19.928], [-3.533, -16.306, 19.885], [-5.084, -20.997, 19.928], [-6.661, -18.654, 20.069], [-3.478, -23.292, 19.862], [-4.417, -11.691, 19.887], [-5.929, -23.291, 20.035], [-2.876, -13.941, 19.771], [-4.198, -18.669, 19.774], [-5.983, -16.307, 19.82], [-2.654, -20.923, 19.889], [-3.561, -12.811, 22.03], [-5.214, -10.483, 22.03], [-6.81, -15.14, 22.03], [-3.504, -19.796, 22.03], [-5.157, -17.468, 22.03], [-6.753, -22.125, 22.03], [-6.012, -12.811, 22.03], [-2.763, -10.483, 22.03], [-4.359, -15.139, 22.03], [-5.955, -19.796, 22.03], [-2.706, -17.468, 22.03], [-4.302, -22.125, 22.03], [-5.185, -13.975, 24.085], [-6.838, -11.647, 24.085], [-3.533, -16.304, 24.085], [-5.128, -20.961, 24.085], [-6.781, -18.632, 24.085], [-3.476, -23.289, 24.085], [-4.388, -11.647, 24.085], [-5.926, -23.289, 24.085], [-2.735, -13.975, 24.085], [-4.33, -18.632, 24.085], [-5.983, -16.304, 24.085], [-2.678, -20.961, 24.085]]}, "structure_relaxed_by_DFT": {"cell_angstrom": [[-4.901, 0.0, 0.0], [0.114, -13.971, 0.0], [0.0, 0.0, 29.585]], "elements": ["O", "O", "O", "O", "O", "O", "Zn", "Zn", "Zn", "W", "W", "W", "O", "O", "O", "O", "O", "O", "O", "O", "O", "O", "O", "O", "W", "W", "W", "Zn", "Zn", "Zn", "O", "O", "O", "O", "O", "O", "O", "O", "O", "O", "O", "O", "Zn", "Zn", "Zn", "W", "W", "W", "O", "O", "O", "O", "O", "O", "O", "O", "O", "O", "O", "O", "W", "W", "W", "Zn", "Zn", "Zn", "O", "O", "O", "O", "O", "O", "Zn", "Zn", "Zn", "Zn", "Zn", "Zn", "Cu", "Cu", "Cu", "Cu", "Cu", "Cu", "Zn", "Zn", "Zn", "Zn", "Zn", "Zn", "Cu", "Cu", "Cu", "Cu", "Cu", "Cu", "Zn", "Zn", "Zn", "Zn", "Zn", "Zn", "Cu", "Cu", "Cu", "Cu", "Cu", "Cu", "Zn", "Zn", "Zn", "Zn", "Zn", "Zn", "Cu", "Cu", "Cu", "Cu", "Cu", "Cu"], "positions_angstrom": [[-2.04, -8.113, 5.503], [-2.078, -3.456, 5.503], [-2.002, -12.769, 5.503], [-0.279, -5.847, 5.5], [-0.317, -1.19, 5.5], [-0.241, -10.504, 5.5], [-3.591, -9.308, 6.032], [-3.629, -4.651, 6.032], [-3.553, -13.964, 6.032], [-1.161, -6.977, 6.558], [-1.199, -2.32, 6.558], [-1.123, -11.633, 6.558], [-4.554, -8.014, 7.081], [-4.592, -3.357, 7.081], [-4.516, -12.67, 7.081], [-2.671, -5.949, 7.081], [-2.709, -1.292, 7.081], [-2.633, -10.606, 7.081], [-0.248, -5.97, 8.253], [-0.286, -1.313, 8.253], [-0.21, -10.627, 8.253], [-2.083, -7.998, 8.256], [-2.121, -3.341, 8.256], [-2.045, -12.655, 8.256], [-3.616, -6.988, 8.725], [-3.654, -2.331, 8.725], [-3.578, -11.645, 8.725], [-1.186, -4.659, 9.477], [-1.225, -0.002, 9.477], [-1.148, -9.316, 9.477], [-2.878, -5.79, 9.826], [-2.916, -1.134, 9.826], [-2.84, -10.447, 9.826], [-4.36, -8.18, 9.826], [-4.398, -3.523, 9.826], [-4.322, -12.837, 9.826], [-1.93, -8.174, 11.22], [-1.945, -3.516, 11.234], [-1.851, -12.846, 11.215], [-0.449, -5.785, 11.217], [-0.462, -1.148, 11.23], [-0.371, -10.456, 11.218], [-3.6, -9.315, 11.531], [-3.648, -4.639, 11.53], [-3.663, -0.025, 11.53], [-1.216, -6.956, 12.326], [-1.201, -2.332, 12.353], [-1.086, -11.673, 12.323], [-4.571, -8.005, 12.753], [-4.553, -3.346, 12.776], [-4.43, -12.657, 12.75], [-2.774, -5.977, 12.752], [-2.747, -1.316, 12.777], [-2.634, -10.629, 12.752], [-0.36, -5.974, 13.994], [-0.298, -1.285, 14.0], [-0.185, -10.613, 13.977], [-2.12, -8.023, 13.98], [-2.102, -3.381, 14.006], [-1.945, -12.661, 13.988], [-3.699, -7.028, 14.366], [-3.65, -2.333, 14.4], [-3.508, -11.609, 14.363], [-1.277, -4.708, 15.357], [-1.137, 0.04, 15.33], [-1.153, -9.318, 15.169], [-3.005, -5.847, 15.524], [-2.857, -1.211, 15.551], [-2.77, -10.474, 15.537], [-4.435, -8.167, 15.538], [-4.439, -3.448, 15.554], [-4.205, -12.791, 15.521], [-3.72, -12.783, 17.598], [-5.301, -10.497, 17.839], [-7.13, -15.159, 17.588], [-3.353, -19.828, 17.6], [-4.841, -17.448, 17.589], [-6.671, -22.111, 17.836], [-6.174, -12.879, 17.887], [-2.824, -10.461, 17.726], [-4.733, -15.007, 17.946], [-5.8, -19.727, 17.883], [-2.336, -17.602, 17.942], [-4.246, -22.151, 17.726], [-5.306, -13.954, 20.014], [-6.889, -11.616, 19.872], [-3.533, -16.305, 19.784], [-5.083, -20.991, 19.869], [-6.666, -18.655, 20.014], [-3.478, -23.29, 19.833], [-4.426, -11.679, 19.846], [-5.928, -23.289, 19.978], [-2.862, -13.947, 19.772], [-4.208, -18.662, 19.77], [-5.984, -16.305, 19.804], [-2.644, -20.93, 19.845], [-3.563, -12.812, 21.971], [-5.216, -10.484, 21.971], [-6.812, -15.14, 21.971], [-3.506, -19.797, 21.971], [-5.159, -17.469, 21.971], [-6.755, -22.126, 21.971], [-6.014, -12.812, 21.971], [-2.765, -10.484, 21.971], [-4.361, -15.14, 21.971], [-5.957, -19.797, 21.971], [-2.708, -17.469, 21.971], [-4.304, -22.126, 21.971], [-5.187, -13.976, 24.026], [-6.84, -11.648, 24.026], [-3.535, -16.305, 24.026], [-5.13, -20.962, 24.026], [-6.783, -18.633, 24.026], [-3.478, -23.29, 24.026], [-4.39, -11.648, 24.026], [-5.928, -23.29, 24.026], [-2.737, -13.976, 24.026], [-4.332, -18.633, 24.026], [-5.985, -16.305, 24.026], [-2.68, -20.962, 24.026]]}, "run_times": ["search of a film's placings with PET-MAD (120 atoms): 149 s on 16 vCPUs (AMD EPYC).", "r²SCAN+rVV10 relaxation of a slab, 5 runs (48 to 120 atoms): 45 to 720 s each on 16 vCPUs (AMD EPYC, Intel Xeon).", "r²SCAN+rVV10 levels of a slab (120 atoms): 86 s on 16 vCPUs (AMD EPYC)."]}